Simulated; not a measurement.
{"formula": "SrV2F6", "space_group": "P-31m", "property": "relaxed structure and formation energy", "method": {"name": "r²SCAN+U (U = 1 eV on V)", "program": "dft", "known_error": "On oxides and halides with a U in our tests, it missed measured formation enthalpies by 0.03 eV per atom and volumes by 1% on average. Its competing phases and elements may have used one too. Put on one zero, their energies agreed within 0.13 meV per atom in nine of ten, but about one magnetic run in fifty ended in another state."}, "notes": ["A learned potential took the relaxation's first steps, and DFT finished it. No distortion of lower symmetry was looked for, except any that an order of spins or orbitals brings, so the crystal may be unstable against one.", "The hull is built from a list of measured and predicted phases of these elements, in the same method. Most of those were relaxed by a learned potential and then loosely by DFT, which in a few left the potential's cell as it was.", "The energies of the metals with a U, and of O₂, F₂ and Cl₂, each have a shift that is fitted to measured formation enthalpies.", "In our tests on fluorides of Cr and Co, the method favoured the metal's higher valence by about 0.2 eV per metal atom, which bears on the energy above the hull.", "The formation energy is relative to fcc Sr (ferromagnetic in r²SCAN, unlike the real metal; the moments lower that metal by about 8 meV per Sr atom), V's fitted energy and F₂'s fitted energy.", "Our list of phases has no other structure of this formula, so none was compared.", "In our tests on five chlorides and bromides, the gap in r²SCAN with a U was up to 1.5 eV too narrow. We have tested no fluoride, whose gap may be several eV too narrow.", "r²SCAN+U can choose the wrong magnetic order, or give one to a crystal that really has none."], "values": {"formation_energy_eV_per_atom": -3.389, "energy_above_hull_meV_per_atom": 28, "band_gap_eV": 2.64, "gap_is_direct": false, "least_direct_gap_eV": 2.67, "density_g_per_cm3": 3.78, "volume_Å3_per_atom": 14.82, "magnetic_order": "antiferromagnetic", "kind_of_order_is_decided_in_this_method": true, "net_moment_μB_per_formula_unit": 0.0, "dimensions_of_bonding": 3, "is_polar": false, "nearest_neighbours_Å": {"V–F": 2.09, "Sr–F": 2.43}, "neighbours": {"Sr": "6 F at 2.43 Å [SrF₆ octahedron, angles 86 to 94°]", "V": "6 F at 2.09 Å [VF₆ octahedron, angles 83 to 93°]", "F": "2 V at 2.09 Å (97° apart) and 1 Sr at 2.43 Å"}, "shortest_distances_of_other_pairs_Å": {"V–V": 3.12}, "lowest_mixture_of_other_formulas": [{"formula": "VF2", "space_group": "P4_2/mnm", "share_of_atoms": 0.667, "formation_energy_eV_per_atom": -2.998, "structure_is_from": "the Materials Project"}, {"formula": "SrF2", "space_group": "Fm-3m", "share_of_atoms": 0.333, "formation_energy_eV_per_atom": -4.254, "structure_is_from": "the Materials Project"}], "energy_above_that_mixture_meV_per_atom": 28}, "structure": {"cell": {"a": 5.397, "c": 5.287}, "sites": [["Sr", "1a", 0, 0, 0], ["V", "2d", "1/3", "2/3", 0.5], ["F", "6k", 0.3543, 0, 0.2833]], "relaxed_in": "r²SCAN+U (U = 1 eV on V)", "before_relaxation": {"source": "a calculated one from the Alexandria database", "space_group": "P-31m", "cell": {"a": 5.582, "c": 5.184}, "sites": [["Sr", "1a", 0, 0, 0], ["V", "2d", "1/3", "2/3", 0.5], ["F", "6k", 0.3544, 0, 0.2827]]}}, "notes_on_the_results": {"notes": ["Through its 6 F, Sr shares corners with 12 V. Through its 6 F, V shares edges with 3 V, and corners with 6 Sr.", "The relaxed crystal is itself among the listed phases, one from Alexandria.", "Occupations of the d shells' natural orbitals, out of 1 for each spin, with U = 1 eV on V: V, majority 0.99 × 3, 0.11 × 2 and minority 0.10 × 2, 0.04 × 2, 0.03.", "The band gap is indirect, from A to Γ. The least direct gap lies at Γ."]}, "run_times": {"relaxation_and_ground_state": ["The learned potential PET-OMat, first guess at the structure, which DFT may not use (9 atoms): 11 s on 4 vCPUs (AMD EPYC).", "r²SCAN+U single point, 12 runs: from 6 s (9 atoms, 4×4×4 k-mesh, light settings) to 19 s (9 atoms, 7×7×7 k-mesh, spin-polarised) on 4 vCPUs (AMD EPYC), summing to 2.0 min.", "r²SCAN+U relaxation, 2 runs (9 atoms, spin-polarised, 5 steps): 10 s (80 k-points) and 16 s (81 k-points) on 4 vCPUs (AMD EPYC).", "r²SCAN+U single point with band energies (9 atoms, 7×7×7 k-mesh, bands at 66 k-points, spin-polarised): 11 s on 16 vCPUs (AMD EPYC).", "r²SCAN+U single point with band energies (9 atoms, 7×7×7 k-mesh, bands at 6 k-points, spin-polarised): 17 s on 4 vCPUs (AMD EPYC).", "Together these used 14 vCPU-minutes."]}}